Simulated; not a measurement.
{"material": "amorphous Y₂Zr₂O₇ on GaN", "family": "amorphous insulators on GaN and silicon carbide", "design": {"channel": "GaN", "host": "Y", "guest": "Zr", "share": 0.5, "nitrogen": 0}, "what": "one cell of amorphous Y₂Zr₂O₇", "formula": "Y18Zr18O63", "method": "Quenched from the melt with the learned potential PET-MAD, which also gave the vibrations, and relaxed with its cell in r²SCAN (our DFT code). The gap with vibrations is from one snapshot, so its difference from the gap at rest is noisy. A gap is at Γ. It passes over one filled level for every 20 anions, and up to as many empty ones that are spread over fewer than ten atoms. The optical permittivity is from r²SCAN in VASP.", "check_against_measurements": {"summary": "Barriers for holes were compared with 18 photoemission values from three groups, mostly of simple oxides on GaN. A change of insulator within one group's values was 0.63 eV off, against 1.03 eV for predicting no change, but among the metal oxides alone it was hardly better than predicting no change. Barriers for electrons failed the same check (1.6 eV off, no better than no change), and oxynitrides, the interface's own dipole and the other properties are unchecked.", "properties": {"barrier for holes": {"bar": "missed, with an error in a change of 0.63 eV, where 0.5 was allowed and predicting no change gives 1.03", "least_change_taken_as_resolved": "0.65 eV"}}, "failed": {"barrier for electrons": "an error in a change of 1.63 eV, against a bar of 0.50 and 1.60 for predicting no change"}}, "known_limit": "Against 12 measured cases on GaN and SiC, ten of this method's conduction edges were within about 0.8 eV, as often high as low. MgO's was about 3 eV too low, and that of an oxide of Al and Ti 1.5 eV too high. So a change in the barrier for electrons between insulators was no better than predicting none.", "caveats": ["By our own rule, a cell is partly crystallised if its cations' strongest Bragg peak is over half a perfect crystal's. Glassy ones have 0.15 to 0.4 of it, and some lie between.", "The hybrid's gaps of these glasses can miss those of real films by about 2 eV either way. Silica's is 9.9 eV against a measured 8.9 (Afanas'ev and Stesmans, 2000), and MgO's barriers on GaN are 2.3 eV for holes and 0.1 for electrons, against a measured 1.2 and 2.8 (Supardan and colleagues, 2019)."], "quench_ps": 14.1, "partly_crystallised": false, "density_g_cm3": 5.109, "optical_permittivity_zz": 4.058, "gap_ev": {"r2scan": 4.194, "hse06": 5.228, "dielectric_dependent_pbe0": 5.953, "dielectric_dependent_pbe0_with_vibrations": 5.486}, "cations": {"Y": {"anions_around": 6.667, "median_bond_angstrom": 2.301}, "Zr": {"anions_around": 6.111, "median_bond_angstrom": 2.106}}, "largest_force_left_ev_angstrom": 0.038, "structure_from_learned_potential": {"lattice_angstrom": [[11.145, 0.0, 0.0], [0.0, 11.145, 0.0], [0.0, 0.0, 11.145]], "sites_fractional": [["Zr", 0.4902, 0.3136, 0.4431], ["Zr", 0.5157, 0.1816, 0.7063], ["O", 0.8901, 0.3254, 0.6027], ["Y", 0.2092, 0.3367, 0.2423], ["Y", 0.463, 0.704, 0.8559], ["O", 0.3443, 0.5499, 0.9215], ["Zr", 0.4475, 0.5421, 0.2515], ["Y", 0.7566, 0.0899, 0.2498], ["O", 0.2349, 0.1499, 0.1828], ["O", 0.2057, 0.8929, 0.2511], ["Zr", 0.7263, 0.9896, 0.757], ["O", 0.395, 0.0411, 0.0214], ["O", 0.2821, 0.5156, 0.1846], ["Y", 0.746, 0.2427, 0.9508], ["O", 0.4056, 0.7221, 0.2252], ["O", 0.0282, 0.5373, 0.1389], ["O", 0.8192, 0.7087, 0.0419], ["Zr", 0.9631, 0.3742, 0.1045], ["O", 0.9613, 0.7575, 0.6264], ["O", 0.1264, 0.1978, 0.4399], ["Y", 0.335, 0.942, 0.7155], ["Zr", 0.5663, 0.979, 0.9932], ["O", 0.9519, 0.8449, 0.8735], ["O", 0.697, 0.9324, 0.126], ["O", 0.5486, 0.0331, 0.8169], ["O", 0.3922, 0.2833, 0.0266], ["O", 0.4264, 0.1434, 0.5385], ["O", 0.4888, 0.5722, 0.6996], ["Y", 0.2266, 0.229, 0.6109], ["O", 0.3372, 0.1383, 0.7609], ["Zr", 0.996, 0.3291, 0.4456], ["O", 0.0868, 0.5515, 0.8665], ["Y", 0.2919, 0.8735, 0.0693], ["O", 0.0979, 0.1997, 0.7841], ["Y", 0.0191, 0.6179, 0.3134], ["Zr", 0.78, 0.1906, 0.5737], ["Zr", 0.5287, 0.0109, 0.443], ["Zr", 0.8529, 0.8901, 0.0295], ["O", 0.787, 0.4188, 0.1142], ["Y", 0.5854, 0.8169, 0.2362], ["O", 0.4456, 0.9728, 0.278], ["O", 0.2078, 0.6966, 0.6585], ["Zr", 0.1852, 0.5462, 0.0233], ["Zr", 0.7358, 0.5595, 0.3813], ["Y", 0.4396, 0.159, 0.1829], ["Zr", 0.017, 0.0412, 0.8184], ["O", 0.4828, 0.34, 0.7762], ["O", 0.291, 0.9093, 0.5156], ["O", 0.6369, 0.0573, 0.5944], ["O", 0.1635, 0.7075, 0.418], ["O", 0.1468, 0.3535, 0.0427], ["O", 0.6239, 0.3062, 0.5744], ["O", 0.0069, 0.2709, 0.2438], ["O", 0.1301, 0.9381, 0.7106], ["O", 0.8369, 0.5196, 0.7607], ["O", 0.5741, 0.4622, 0.3743], ["Zr", 0.5171, 0.6875, 0.5671], ["Y", 0.9928, 0.4013, 0.7717], ["O", 0.127, 0.0143, 0.9575], ["O", 0.4793, 0.8131, 0.6887], ["Zr", 0.3182, 0.8073, 0.3638], ["O", 0.167, 0.723, 0.0313], ["O", 0.6819, 0.6062, 0.5483], ["O", 0.4947, 0.8201, 0.035], ["O", 0.7323, 0.8359, 0.6636], ["O", 0.7052, 0.8782, 0.9014], ["O", 0.7032, 0.2024, 0.7652], ["O", 0.8843, 0.4655, 0.3695], ["O", 0.3483, 0.3705, 0.5358], ["O", 0.6279, 0.1443, 0.0829], ["O", 0.6494, 0.6307, 0.2313], ["O", 0.6472, 0.6314, 0.8807], ["O", 0.5756, 0.1659, 0.3471], ["O", 0.8753, 0.0515, 0.6608], ["O", 0.0119, 0.9278, 0.4394], ["O", 0.8476, 0.056, 0.9097], ["O", 0.4029, 0.335, 0.2824], ["Y", 0.8358, 0.8573, 0.4958], ["Y", 0.2352, 0.177, 0.9611], ["O", 0.3917, 0.6233, 0.4431], ["O", 0.1194, 0.4591, 0.3837], ["O", 0.6974, 0.9529, 0.3729], ["O", 0.6483, 0.4091, 0.9223], ["Y", 0.6546, 0.46, 0.7195], ["O", 0.9256, 0.3091, 0.9402], ["Y", 0.8178, 0.711, 0.7923], ["Y", 0.0836, 0.0503, 0.2874], ["Zr", 0.1108, 0.8284, 0.5579], ["Y", 0.1256, 0.7476, 0.8333], ["O", 0.5237, 0.512, 0.0895], ["O", 0.1121, 0.3908, 0.6091], ["O", 0.8521, 0.1846, 0.4098], ["O", 0.514, 0.8225, 0.4337], ["Y", 0.2328, 0.539, 0.5399], ["O", 0.306, 0.83, 0.8687], ["O", 0.8459, 0.7062, 0.3678], ["Zr", 0.4624, 0.4136, 0.9414], ["Zr", 0.6997, 0.5638, 0.046], ["O", 0.9214, 0.9991, 0.1705]]}, "structure_after_r2scan": {"lattice_angstrom": [[11.267, 0.019, -0.069], [0.019, 11.148, -0.264], [-0.069, -0.264, 11.006]], "sites_fractional": [["Zr", 0.4934, 0.3189, 0.443], ["Zr", 0.5154, 0.1801, 0.7028], ["O", 0.8974, 0.3177, 0.607], ["Y", 0.2126, 0.3394, 0.2456], ["Y", 0.4554, 0.6945, 0.8551], ["O", 0.3392, 0.5408, 0.9187], ["Zr", 0.4516, 0.5455, 0.2557], ["Y", 0.7559, 0.0915, 0.2453], ["O", 0.2388, 0.1505, 0.1811], ["O", 0.2133, 0.8949, 0.2609], ["Zr", 0.7216, 0.9897, 0.7512], ["O", 0.3961, 0.0348, 0.0143], ["O", 0.2859, 0.516, 0.1889], ["Y", 0.746, 0.2436, 0.952], ["O", 0.4072, 0.7258, 0.2247], ["O", 0.0316, 0.5395, 0.1452], ["O", 0.8072, 0.7112, 0.0528], ["Zr", 0.9662, 0.3752, 0.1053], ["O", 0.9541, 0.757, 0.6131], ["O", 0.1264, 0.1953, 0.4383], ["Y", 0.3322, 0.9392, 0.728], ["Zr", 0.5677, 0.9752, 0.9879], ["O", 0.9438, 0.8331, 0.8705], ["O", 0.6954, 0.9352, 0.1211], ["O", 0.5491, 0.0364, 0.8139], ["O", 0.3914, 0.2802, 0.0234], ["O", 0.4275, 0.1486, 0.5312], ["O", 0.4819, 0.5738, 0.6836], ["Y", 0.2305, 0.2297, 0.6087], ["O", 0.3391, 0.1382, 0.7577], ["Zr", 0.9986, 0.328, 0.4483], ["O", 0.086, 0.5531, 0.8731], ["Y", 0.3101, 0.868, 0.0849], ["O", 0.099, 0.1977, 0.7821], ["Y", 0.0155, 0.6158, 0.3255], ["Zr", 0.7803, 0.1914, 0.573], ["Zr", 0.53, 0.0172, 0.4335], ["Zr", 0.8487, 0.8848, 0.0255], ["O", 0.7914, 0.425, 0.1134], ["Y", 0.5902, 0.8158, 0.2306], ["O", 0.4543, 0.9751, 0.263], ["O", 0.2012, 0.6974, 0.6664], ["Zr", 0.1859, 0.5475, 0.0293], ["Zr", 0.7379, 0.5603, 0.3878], ["Y", 0.4426, 0.1608, 0.1772], ["Zr", 0.0106, 0.047, 0.8179], ["O", 0.4817, 0.3433, 0.7696], ["O", 0.2868, 0.9066, 0.5274], ["O", 0.6338, 0.0596, 0.5892], ["O", 0.167, 0.7041, 0.4217], ["O", 0.1473, 0.3532, 0.0445], ["O", 0.6287, 0.3076, 0.5728], ["O", 0.008, 0.2736, 0.2434], ["O", 0.1263, 0.9344, 0.7205], ["O", 0.8371, 0.5153, 0.7651], ["O", 0.5749, 0.4682, 0.3826], ["Zr", 0.5283, 0.6976, 0.5693], ["Y", 0.9948, 0.4001, 0.7756], ["O", 0.1114, 0.0226, 0.9604], ["O", 0.478, 0.8123, 0.7003], ["Zr", 0.3175, 0.8015, 0.3733], ["O", 0.1753, 0.7242, 0.0415], ["O", 0.6907, 0.6069, 0.5616], ["O", 0.5027, 0.8149, 0.0327], ["O", 0.7213, 0.8371, 0.6448], ["O", 0.7028, 0.8742, 0.89], ["O", 0.7025, 0.2015, 0.7632], ["O", 0.8857, 0.4654, 0.381], ["O", 0.346, 0.3701, 0.5293], ["O", 0.6277, 0.1454, 0.0779], ["O", 0.6445, 0.6275, 0.2395], ["O", 0.6426, 0.6262, 0.8717], ["O", 0.5781, 0.1715, 0.3432], ["O", 0.8695, 0.0446, 0.652], ["O", 0.0184, 0.9262, 0.4379], ["O", 0.842, 0.0542, 0.905], ["O", 0.4086, 0.34, 0.2791], ["Y", 0.8392, 0.8715, 0.4883], ["Y", 0.2324, 0.1741, 0.9621], ["O", 0.3951, 0.6284, 0.4424], ["O", 0.1201, 0.4585, 0.3894], ["O", 0.6964, 0.9549, 0.366], ["O", 0.6451, 0.4063, 0.9239], ["Y", 0.6499, 0.4632, 0.7232], ["O", 0.9261, 0.3036, 0.939], ["Y", 0.8133, 0.7082, 0.766], ["Y", 0.0861, 0.047, 0.2848], ["Zr", 0.1078, 0.8275, 0.5625], ["Y", 0.1238, 0.7498, 0.8457], ["O", 0.5212, 0.5211, 0.0846], ["O", 0.116, 0.3916, 0.613], ["O", 0.8529, 0.181, 0.4078], ["O", 0.5104, 0.83, 0.4353], ["Y", 0.2399, 0.5398, 0.5454], ["O", 0.3054, 0.827, 0.8784], ["O", 0.8417, 0.7064, 0.3682], ["Zr", 0.4592, 0.4097, 0.9426], ["Zr", 0.6972, 0.5634, 0.043], ["O", 0.9194, 0.9943, 0.1706]]}, "run_times": ["r²SCAN and HSE06 on the channel's crystal in our DFT code (4 atoms): 11 s on 16 vCPUs (Intel Xeon).", "melt, quench and vibrations of the glass with PET-MAD, 6 runs (99 atoms): 1,968 to 2,516 s each on 4 vCPUs (AMD EPYC).", "r²SCAN relaxation of the glass in our DFT code, 6 runs (99 atoms): 97 to 996 s each on 16 vCPUs (AMD EPYC, Intel Xeon).", "levels of the glass in our DFT code, once with HSE06 and twice with dielectric-dependent PBE0, 6 runs (99 atoms): 216 to 471 s each on 16 vCPUs (AMD EPYC, Intel Xeon).", "melt and quench of the insulator on the channel with PET-MAD, 10 runs (276 atoms): 703 to 1,451 s each on 16 vCPUs (AMD EPYC, Intel Xeon).", "r²SCAN relaxation of the stack in our DFT code, 10 runs (366 atoms): 342 to 934 s each on 16 vCPUs (AMD EPYC, Intel Xeon)."]}